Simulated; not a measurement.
{"formula": "CaSn2O4", "space_group": "Imma", "property": "surface energy and band edges", "of": {"face": "(1 1 0)", "termination": "half a plane of Sn, with O at 0.87 Å beneath it as cut"}, "method": {"name": "r²SCAN on a slab, with HSE06 for the band edges that are marked so", "program": "dft", "known_error": "In our tests on ten faces, ionisation energies were on average 0.4 eV off in HSE06 and 0.8 in r²SCAN, and up to 1.1 and 1.7 too low (MgO), and seven faces' affinities 0.3 and 0.4 eV off on average, and up to 0.9 and 1.2; the surface energy is untested."}, "notes": ["The band edges are the crystal's own, and leave out the face's states in the gap.", "The cut leaves half of one plane on each side, and a face that ends in a whole plane can have very different values.", "The cut breaks 6.7 Sn–O (2.08 to 2.09 Å) and 4.5 Ca–O (2.44 Å) bonds per nm², besides 2.2 Sn–O (2.65 Å) contacts, for the two new faces together.", "The slab is bare and stoichiometric. A learned potential (PET-OMat) chose its cut and starting positions, from which r²SCAN relaxed it, with its middle held. A reconstruction may have been missed.", "The values leave out spin–orbit coupling.", "The remaining notes are on the crystal's structure and ground state.", "The gap in r²SCAN is typically 20 to 30% too narrow, by our tests."], "caution": "Some of these results are doubtful; see the notes after them.", "values": {"surface_energy_J_per_m2": 0.78, "ionisation_energy_eV": 4.33, "electron_affinity_eV": 2.48, "ionisation_energy_hse06_eV": 4.58, "electron_affinity_hse06_eV": 2.21, "gap_at_face_eV": 1.49, "empty_surface_states_below_conduction_bottom_eV": 0.35, "tensile_surface_stress_averaged_over_directions_N_per_m": 0.8, "outer_atoms_move_out_from_slab_middle_A": {"Sn": -0.4}}, "structure": {"cell": {"a": 6.241, "b": 7.549, "c": 9.138}, "sites": [["Ca", "4a", 0, 0, 0], ["Sn", "4c", 0.25, 0.25, 0.25], ["Sn", "4e", 0, 0.25, 0.6297], ["O", "8h", 0, 0.0687, 0.2475], ["O", "8i", 0.2452, 0.25, 0.0195]], "relaxed_in": "r²SCAN", "starting_structure": "a calculated one from the Alexandria database", "slab": {"atoms": 140, "thickness_A": 24.1, "surface_cell": {"a": 9.14, "b": 9.79, "gamma": 90.0}}}, "ground_state": {"method": "r²SCAN", "program": "dft", "energy_above_hull_meV_per_atom": 119, "magnetic_order": "none"}, "notes_on_the_results": {"notes": ["Relaxed in a learned potential, the crystal itself gains a little by distorting, which may have lowered this surface energy by up to 0.03 J/m².", "The remaining notes are on the crystal's structure and ground state.", "Learned potentials relaxed some other structures of this formula and put them higher, and DFT didn't calculate them, so one may still be lower."]}, "run_times": {"this_property": ["The learned potential PET-OMat, first guess at the structure, which DFT may not use (14 atoms): 10 s on 4 vCPUs (AMD EPYC).", "The learned potential PET-OMat, screening and relaxations of candidate slabs, 3 runs (at most 128 atoms): from 2.9 min (1 face) to 12 min (12 faces) on 16 vCPUs (AMD EPYC), summing to 19 min.", "r²SCAN relaxation in a fixed cell, 2 runs (cell with vacuum): 36 s (42 atoms, 9 k-points, 6 steps) and 1.9 min (56 atoms, 6 k-points, 7 steps) on 4 vCPUs (Intel Xeon 6975P-C).", "r²SCAN single point, 4 runs: from 8 s (14 atoms, 72 k-points) to 48 s (56 atoms, 6 k-points, cell with vacuum) on 4 vCPUs, summing to 2.0 min.", "r²SCAN relaxation in a fixed cell, 4 runs (cell with vacuum): from 41 s (70 atoms, 9 k-points, 7 steps) to 1.9 min (140 atoms, 4 k-points, 8 steps) on 16 vCPUs, summing to 4.8 min.", "r²SCAN single point, 10 runs: from 16 s (56 atoms, 4 k-points, cell with vacuum) to 9.3 min (140 atoms, 45 k-points, cell with vacuum) on 16 vCPUs (AMD EPYC), summing to 17 min.", "r²SCAN single point, 3 runs: from 15 s (28 atoms, 30 k-points) to 31 s (42 atoms, 4 k-points, cell with vacuum) on 4 vCPUs (AMD EPYC), summing to 64 s.", "r²SCAN single point with band energies, 3 runs (cell with vacuum): from 60 s (70 atoms, 12 k-points, bands at 16 k-points) to 4.3 min (140 atoms, 9 k-points, bands at 12 k-points) on 16 vCPUs (AMD EPYC), summing to 6.8 min.", "r²SCAN single point with band energies (14 atoms, 45 k-points, bands at 1 k-point): 7 s on 4 vCPUs (AMD EPYC).", "HSE06 single point with band energies (14 atoms, 45 k-points, bands at 3 k-points): 23 s on 16 vCPUs (AMD EPYC).", "HSE06 single point, 3 runs (4 k-points, cell with vacuum): from 44 s (42 atoms) to 2.4 min (84 atoms) on 16 vCPUs (AMD EPYC), summing to 4.4 min.", "Together these used 14 vCPU-hours.", "These runs were for 4 cuts of its faces together."]}}